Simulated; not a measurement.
{"formula": "SrCa2Ni", "space_group": "C2/m", "property": "Bader charges", "method": {"name": "r²SCAN, with Bader's analysis of the density", "program": "our DFT code", "known_error": "In our tests on over 100 crystals, our DFT code's and VASP's mean charges of an element differed by 0.01 e in the median, and by about 0.3 e at most, in perchlorates, where our DFT code's match a calculation with all the electrons."}, "notes": ["Sites are numbered by element in the order of the structure's list, and are given only where an element's atoms differ by 0.05 e or more.", "A Bader charge is not an oxidation state: in a salt it's usually smaller, and in an alloy it also counts how the atoms share the space.", "Our own script averages the atoms' charges, and gives any maximum of the density on a bond between two like atoms of a non-metal or metalloid to those atoms.", "Electrons between the atoms, as in an electride, count as an atom's unless the density has a maximum there.", "The remaining notes are on the crystal's structure and ground state.", "r²SCAN can give a metal moments that are too large, or that the real one lacks, and can choose the wrong order."], "caution": "Some of these results are doubtful; see the notes after them.", "structure": {"cell": {"a": 14.002, "b": 4.122, "c": 9.441, "beta": 94.75}, "sites": [["Sr", "4i", 0.1289, 0, 0.4458], ["Ca", "4i", 0.2767, 0, 0.8571], ["Ca", "4i", 0.4564, 0, 0.1702], ["Ni", "4i", 0.0796, 0, 0.048]], "relaxed_in": "r²SCAN", "starting_structure": "a calculated one from the Alexandria database"}, "values": {"mean_charges_e": {"Sr": null, "Ca": 0.99, "Ni": -2.12}, "charges_of_unlike_sites_e": {"Ca1": 0.89, "Ca2": 1.08}, "mean_basin_volumes_Å3": {"Sr": 42.6, "Ca": 23.1, "Ni": 42.0}, "electrons_outside_the_atoms_per_formula_unit": null}, "ground_state": {"method": "r²SCAN", "program": "our DFT code", "energy_above_hull_meV_per_atom": 61, "magnetic_order": "ferromagnetic", "kind_of_order_is_decided_in_this_method": false}, "notes_on_the_results": {"notes": ["The density has maxima away from the nuclei, whose 0.24 electrons per formula unit belong to no atom.", "Some are so faint that a small change of the density could remove them. Sr has +0.39 e with them and about +0.23 without, so its charge is not settled.", "The basins leave out 4% of the cell, where the density is under 0.001 electrons per bohr³ or belongs to no atom.", "The remaining notes are on the crystal's structure and ground state.", "The magnetic order is undecided, since a rougher run with opposed spins, which are slight within the atomic spheres, ended near or below parallel spins and wasn't followed up."]}, "run_times": {"this_property": ["Our DFT code, r²SCAN single point with Bader charges, 2 runs (8 atoms, 384 k-points, spin-polarised): 69 s to 2.2 min each on 16 vCPUs (AMD EPYC)."]}}